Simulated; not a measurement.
{"formula": "ErPt2", "space_group": "Fd-3m", "property": "relaxed structure and ground state", "method": {"name": "PBEsol", "program": "our DFT code", "in_general": "The crystal is relaxed with density functional theory in our DFT code, a plane-wave PAW code, using PBEsol, a GGA functional, with spin. DFT starts from a learned potential's guess (PET-MAD or PET-OMat) where that lies near the starting structure, and from the starting structure too where the guess goes far. A few collinear magnetic orders are tried wherever a moment survives, and the relaxation keeps the starting symmetry unless such an order lowers it. All this is at 0 K, for perfectly ordered crystals, without zero-point energy, spin–orbit coupling, a Hubbard U or long-range dispersion forces.", "caveats": ["Holding 4f in the core can leave false steps in formation energy against La and Lu, which keep it in the valence. We haven't measured them in PBEsol. A frozen 4f shell overstates the lanthanides' contraction. In our r²SCAN tests against measured cells, insulators' volumes were typically 2% too large with Pr or Nd and 1 to 2% too small with Dy to Tm, against 0.5% too large with Y, La or Lu.", "Our PAW files hold the 4f electrons of Er in the core, as those of a trivalent ion, so its 4f moments and levels are left out unless a method treats that shell by name."]}, "notes": ["Er is calculated as trivalent, with its 4f electrons held in the core, so their moment and levels are left out. Its PAW file is pslibrary's, regenerated by Quantum ESPRESSO 7.5's atomic code with an added f projector that was set by agreement with VASP.", "Holding 4f in the core can leave false steps in formation energy against La and Lu, which keep it in the valence. We haven't measured them in PBEsol. A frozen 4f shell overstates the lanthanides' contraction. In our r²SCAN tests against measured cells, insulators' volumes were typically 2% too large with Pr or Nd and 1 to 2% too small with Dy to Tm, against 0.5% too large with Y, La or Lu."], "values": {"volume_Å3_per_atom": 17.97, "density_g_per_cm3": 17.17, "formation_energy_eV_per_atom": -1.121, "band_gap_eV": 0.0, "magnetic_order_without_4f_moments": "none"}, "structure": {"origin_choice": 2, "cell": {"a": 7.555}, "sites": [["Er", "8a", 0.125, 0.125, 0.125], ["Pt", "16d", 0.5, 0.5, 0.5]], "relaxed_in": "PBEsol", "starting_structure": "a measured one from the Crystallography Open Database", "before_relaxation": {"space_group": "Fd-3m", "origin_choice": 2, "cell": {"a": 7.575}, "sites": [["Er", "8a", 0.125, 0.125, 0.125], ["Pt", "16d", 0.5, 0.5, 0.5]]}}, "measured": ["Measured at an unlisted temperature: a = 7.575 Å (Transactions of the Metallurgical Society of AIME 236, 1509, 1966; COD 1524291). The relaxed volume is 0.8% smaller."], "notes_on_the_results": {"notes": ["Relaxed ErPt₂: space group Fd-3m, 6 atoms in the primitive cell, 17.97 Å³ per atom, 17.17 g/cm³", "Neighbours: Er has 12 Pt at 3.13 Å and 4 Er at 3.27 Å. Pt has 6 Pt at 2.67 Å and 6 Er at 3.13 Å [icosahedron].", "Formation energy: −1.121 eV per atom, from hcp Er (space group P6_3/mmc) and fcc Pt (space group Fm-3m).", "Magnetism: no moments. No lower state came from starting with parallel spins. Er's 4f moment is left out, since its 4f electrons are held in the core.", "Band gap (PBEsol): none, so it is a metal. The density of states at the Fermi level, averaged over about 0.1 eV, is 0.57 per eV per atom."]}, "run_times": {"this_calculation": ["Our DFT code, PBEsol single point, 5 runs (6 atoms): from 3 s (7×7×7 k-mesh, light settings) to 7 s (7×7×7 k-mesh, spin-polarised, light settings) on 4 vCPUs (Intel Xeon), summing to 22 s.", "Our DFT code, PBEsol relaxation (6 atoms, 7×7×7 k-mesh, 5 steps): 12 s on 4 vCPUs (Intel Xeon).", "Our DFT code, PBEsol single point with band energies (6 atoms, 432 k-points, bands at 72 k-points): 6 s on 4 vCPUs (Intel Xeon).", "Together these used 2.7 vCPU-minutes."]}}